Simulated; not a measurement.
{"formula": "Ag2TeSe3", "space_group": "Cc", "property": "electric field gradients and quadrupole couplings", "method": {"name": "r²SCAN+rVV10", "program": "dft", "known_error": "In our tests on 74 crystals, 83 quadrupole couplings of various elements lay typically 10% from the measured ones, and within 25% four times in five, though small ones can be far off."}, "notes": ["The gradients are for atoms at rest. Vzz is the tensor's principal value of largest size. A site's number counts its element's sites in the structure's order.", "Spin–orbit coupling is left out, which can move the gradients at and beside Te. In our tests it moved some heavy elements' by next to nothing, and Bi's in Bi₂Se₃ by over half.", "The remaining notes are on the crystal's structure and ground state.", "r²SCAN+rVV10 puts Cu's and Ag's filled d levels too high, so such a compound's gap is typically 0.6 to 1.1 eV too narrow, and can close."], "caution": "Some of these results are doubtful; see the notes after them.", "structure": {"cell": {"a": 6.919, "b": 12.022, "c": 7.983, "beta": 124.62}, "sites": [["Ag", "4a", 0, 0.003, 0], ["Ag", "4a", -0.0092, 0.3349, 0.5084], ["Te", "4a", 0.0079, 0.33, 0.014], ["Se", "4a", 0.4813, 0.3443, 0.2291], ["Se", "4a", 0.4883, -0.0056, 0.2264], ["Se", "4a", 0.4897, 0.3229, 0.7483]], "relaxed_in": "r²SCAN+rVV10", "starting_structure": "a calculated one from the Alexandria database"}, "values": {"sites": {"Ag1": {"Vzz_1e21_V_per_m2": 5.68, "asymmetry": 0.3, "Vzz_axis": "towards a neighbouring Se"}, "Ag2": {"Vzz_1e21_V_per_m2": -4.74, "asymmetry": 0.96, "Vzz_axis": "towards a neighbouring Se"}, "Te": {"Vzz_1e21_V_per_m2": 8.58, "asymmetry": 0.94}, "Se1": {"Vzz_1e21_V_per_m2": 20.5, "asymmetry": 0.64}, "Se2": {"Vzz_1e21_V_per_m2": 31.0, "asymmetry": 0.03}, "Se3": {"Vzz_1e21_V_per_m2": 32.4, "asymmetry": 0.39}}}, "ground_state": {"method": "r²SCAN+rVV10", "program": "dft", "energy_above_hull_meV_per_atom": 4, "magnetic_order": "none"}, "notes_on_the_results": {"notes": ["By Löwdin's projections, Ag1's d orbitals hold 9.86 electrons, and dxy + dx²−y² − (dxz + dyz)/2 − dz² is +0.01, with z along the axis of Vzz; Ag2's d orbitals hold 9.87 electrons, and dxy + dx²−y² − (dxz + dyz)/2 − dz² is +0.01, with z along the axis of Vzz. These counts move charge from anions to cations, so they compare only between sites with like neighbours, and to about 0.03 electron. A positive imbalance makes Vzz more positive, but uneven p orbitals, which aren't counted, often outweigh it.", "At Te, Se1, Se2 and Se3, a coarser mesh of k-points may change the gradient by up to a quarter, or by 0.04 × 10²¹ V/m² where it is small.", "Where the asymmetry is near 1, Vzz's sign and axis say little.", "The remaining notes are on the crystal's structure and ground state.", "The crystal's relaxation moved far from the starting structure."]}, "run_times": {"this_property": ["r²SCAN+rVV10 single point with electric field gradients, 2 runs (12 atoms): 31 s (7×7×7 k-mesh) and 47 s (9×9×9 k-mesh) on 16 vCPUs (AMD EPYC).", "r²SCAN+rVV10 single point (12 atoms, 7×7×7 k-mesh): 37 s on 16 vCPUs (AMD EPYC).", "Together these used 31 vCPU-minutes."]}}